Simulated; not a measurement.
{"formula": "Sr10O(PO4)6", "space_group": "P3", "property": "Raman spectrum", "method": {"name": "harmonic modes at Γ, from force constants, Born charges and Raman tensors by perturbation theory in r²SCAN, with Placzek's formula for a powder's areas at 532 nm and 300 K, off resonance", "program": "The DFT code, with our own scripts for the modes, their symmetries and their areas", "known_error": "In our tests on 40 insulators, half of 110 measured Raman lines were met within 1.4%, and nine in ten within 7%; the line of largest area was the one that is measured strongest in 8 of 10 crystals (whose spectra we took from memory), and no efficiency was set against a measured one."}, "notes": ["Strongest means of largest area. Widths aren't calculated, and a narrow line may stand taller.", "A mode whose frequency is imaginary or zero has no Raman strength.", "Only a few kinds of bond are examined in naming a mode's motion, so it may also stretch others.", "Polar modes are given at their transverse frequencies, with only the Raman area that is scattered within about 15 cm⁻¹ of those. Their longitudinal and oblique waves scatter at other frequencies, and are left out of the lines, the total and the shares.", "A negative frequency is an imaginary one.", "Stability away from Γ wasn't calculated.", "The remaining notes are on the crystal's structure and ground state.", "The gap in r²SCAN is typically 20 to 30% too narrow, by our tests."], "caution": "Some of these results are doubtful; see the notes after them.", "structure": {"cell": {"a": 9.744, "c": 7.264}, "sites": [["Sr", "1a", 0, 0, 0], ["Sr", "1a", 0, 0, 0.4913], ["Sr", "1b", "1/3", "2/3", 0.0292], ["Sr", "1b", "1/3", "2/3", 0.5213], ["Sr", "3d", 0.4107, 0.3492, 0.7672], ["Sr", "3d", 0.4299, 0.1086, 0.2547], ["P", "3d", 0.027, 0.3039, 0.7613], ["P", "3d", 0.0727, 0.7083, 0.2644], ["O", "1c", "2/3", "1/3", 0.164], ["O", "3d", 0.038, 0.611, 0.0851], ["O", "3d", 0.0954, 0.8799, 0.7281], ["O", "3d", 0.1448, 0.4837, 0.7727], ["O", "3d", 0.1833, 0.1831, 0.254], ["O", "3d", 0.1952, 0.4496, 0.2867], ["O", "3d", 0.3054, 0.0687, 0.94], ["O", "3d", 0.3649, 0.0951, 0.6074], ["O", "3d", 0.4063, 0.4075, 0.4288]], "relaxed_in": "r²SCAN", "starting_structure": "a calculated one from the Materials Project"}, "values": {"lines_allowed_by_symmetry": 80, "strongest_line_cm-1": 946, "strongest_line_percent_of_area": 17, "strongest_line_efficiency_1e-9_per_cm_per_sr": 28, "total_efficiency_1e-9_per_cm_per_sr": 170, "lines": [{"frequency_cm-1": -17, "symmetry": "E", "area_percent_of_strongest": null, "kinetic_energy_and_motion": "Sr 50%, O 46%"}, {"frequency_cm-1": 56, "symmetry": "A", "area_percent_of_strongest": 22, "kinetic_energy_and_motion": "O 58%, Sr 40%"}, {"frequency_cm-1": 64, "symmetry": "E", "area_percent_of_strongest": 4, "kinetic_energy_and_motion": "Sr 55%, O 39%"}, {"frequency_cm-1": 83, "symmetry": "A", "area_percent_of_strongest": 30, "kinetic_energy_and_motion": "O 50%, Sr 48%"}, {"frequency_cm-1": 85, "symmetry": "E", "area_percent_of_strongest": 1, "kinetic_energy_and_motion": "Sr 70%, O 25%"}, {"frequency_cm-1": 92, "symmetry": "E", "area_percent_of_strongest": 6, "kinetic_energy_and_motion": "Sr 77%, O 17%"}, {"frequency_cm-1": 102, "symmetry": "E", "area_percent_of_strongest": 11, "kinetic_energy_and_motion": "Sr 81%"}, {"frequency_cm-1": 108, "symmetry": "A", "area_percent_of_strongest": 21, "kinetic_energy_and_motion": "Sr 86%"}, {"frequency_cm-1": 108, "symmetry": "E", "area_percent_of_strongest": 9, "kinetic_energy_and_motion": "Sr 76%, O 18%"}, {"frequency_cm-1": 112, "symmetry": "A", "area_percent_of_strongest": 9, "kinetic_energy_and_motion": "Sr 67%, O 26%"}, {"frequency_cm-1": 113, "symmetry": "E", "area_percent_of_strongest": 3, "kinetic_energy_and_motion": "Sr 78%, O 18%"}, {"frequency_cm-1": 118, "symmetry": "A", "area_percent_of_strongest": 3, "kinetic_energy_and_motion": "Sr 86%"}, {"frequency_cm-1": 121, "symmetry": "A", "area_percent_of_strongest": 1, "kinetic_energy_and_motion": "Sr 51%, O 46%"}, {"frequency_cm-1": 128, "symmetry": "E", "area_percent_of_strongest": 6, "kinetic_energy_and_motion": "Sr 49%, O 44%"}, {"frequency_cm-1": 131, "symmetry": "A", "area_percent_of_strongest": 23, "kinetic_energy_and_motion": "Sr 72%, O 22%"}, {"frequency_cm-1": 139, "symmetry": "A", "area_percent_of_strongest": 1, "kinetic_energy_and_motion": "Sr 56%, O 40%"}, {"frequency_cm-1": 142, "symmetry": "A", "area_percent_of_strongest": "<1", "kinetic_energy_and_motion": "O 60%, Sr 23%, P 17%; shifts PO₄ groups"}, {"frequency_cm-1": 149, "symmetry": "E", "area_percent_of_strongest": 4, "kinetic_energy_and_motion": "Sr 75%, O 19%"}, {"frequency_cm-1": 153, "symmetry": "E", "area_percent_of_strongest": 2, "kinetic_energy_and_motion": "Sr 52%, O 40%"}, {"frequency_cm-1": 160, "symmetry": "A", "area_percent_of_strongest": 5, "kinetic_energy_and_motion": "O 49%, Sr 37%"}, {"frequency_cm-1": 165, "symmetry": "E", "area_percent_of_strongest": 4, "kinetic_energy_and_motion": "O 57%, Sr 27%, P 15%"}, {"frequency_cm-1": 169, "symmetry": "E", "area_percent_of_strongest": 1, "kinetic_energy_and_motion": "Sr 60%, O 33%"}, {"frequency_cm-1": 172, "symmetry": "A", "area_percent_of_strongest": 2, "kinetic_energy_and_motion": "O 52%, Sr 30%, P 19%; shifts PO₄ groups"}, {"frequency_cm-1": 173, "symmetry": "E", "area_percent_of_strongest": 7, "kinetic_energy_and_motion": "O 63%, Sr 25%"}, {"frequency_cm-1": 178, "symmetry": "A", "area_percent_of_strongest": 3, "kinetic_energy_and_motion": "Sr 62%, O 33%"}, {"frequency_cm-1": 187, "symmetry": "E", "area_percent_of_strongest": 3, "kinetic_energy_and_motion": "O 57%, Sr 32%"}, {"frequency_cm-1": 191, "symmetry": "A", "area_percent_of_strongest": 3, "kinetic_energy_and_motion": "O 73%, Sr 22%"}, {"frequency_cm-1": 194, "symmetry": "E", "area_percent_of_strongest": 1, "kinetic_energy_and_motion": "O 66%, Sr 20%"}, {"frequency_cm-1": 197, "symmetry": "A", "area_percent_of_strongest": 1, "kinetic_energy_and_motion": "Sr 51%, O 34%"}, {"frequency_cm-1": 198, "symmetry": "E", "area_percent_of_strongest": 4, "kinetic_energy_and_motion": "O 65%, Sr 23%"}, {"frequency_cm-1": 204, "symmetry": "A", "area_percent_of_strongest": 4, "kinetic_energy_and_motion": "O 75%, Sr 20%; turns PO₄ groups"}, {"frequency_cm-1": 214, "symmetry": "E", "area_percent_of_strongest": 2, "kinetic_energy_and_motion": "O 67%, Sr 20%"}, {"frequency_cm-1": 218, "symmetry": "A", "area_percent_of_strongest": "<1", "kinetic_energy_and_motion": "O 66%, P 22%; shifts PO₄ groups"}, {"frequency_cm-1": 218, "symmetry": "A", "area_percent_of_strongest": 2, "kinetic_energy_and_motion": "O 47%, Sr 36%, P 17%"}, {"frequency_cm-1": 223, "symmetry": "E", "area_percent_of_strongest": 8, "kinetic_energy_and_motion": "O 71%, Sr 16%"}, {"frequency_cm-1": 225, "symmetry": "A", "area_percent_of_strongest": 5, "kinetic_energy_and_motion": "O 48%, Sr 41%"}, {"frequency_cm-1": 230, "symmetry": "E", "area_percent_of_strongest": 4, "kinetic_energy_and_motion": "O 75%, Sr 18%; turns PO₄ groups"}, {"frequency_cm-1": 233, "symmetry": "A", "area_percent_of_strongest": 6, "kinetic_energy_and_motion": "O 58%, Sr 32%"}, {"frequency_cm-1": 237, "symmetry": "E", "area_percent_of_strongest": 5, "kinetic_energy_and_motion": "O 80%; turns PO₄ groups"}, {"frequency_cm-1": 246, "symmetry": "A", "area_percent_of_strongest": 7, "kinetic_energy_and_motion": "O 82%; turns PO₄ groups"}, {"frequency_cm-1": 249, "symmetry": "E", "area_percent_of_strongest": 6, "kinetic_energy_and_motion": "O 73%"}, {"frequency_cm-1": 252, "symmetry": "A", "area_percent_of_strongest": 24, "kinetic_energy_and_motion": "O 66%, Sr 25%"}, {"frequency_cm-1": 253, "symmetry": "A", "area_percent_of_strongest": 6, "kinetic_energy_and_motion": "O 68%, Sr 22%"}, {"frequency_cm-1": 391, "symmetry": "E", "area_percent_of_strongest": 28, "kinetic_energy_and_motion": "O 93%"}, {"frequency_cm-1": 407, "symmetry": "E", "area_percent_of_strongest": 11, "kinetic_energy_and_motion": "O 99%; bends PO₄ groups"}, {"frequency_cm-1": 409, "symmetry": "A", "area_percent_of_strongest": 4, "kinetic_energy_and_motion": "O 99%; bends PO₄ groups"}, {"frequency_cm-1": 425, "symmetry": "E", "area_percent_of_strongest": 15, "kinetic_energy_and_motion": "O 99%; bends PO₄ groups"}, {"frequency_cm-1": 430, "symmetry": "E", "area_percent_of_strongest": 8, "kinetic_energy_and_motion": "O 99%; bends PO₄ groups"}, {"frequency_cm-1": 430, "symmetry": "A", "area_percent_of_strongest": 4, "kinetic_energy_and_motion": "O 98%; bends PO₄ groups"}, {"frequency_cm-1": 452, "symmetry": "A", "area_percent_of_strongest": 2, "kinetic_energy_and_motion": "O 99%; bends PO₄ groups"}, {"frequency_cm-1": 453, "symmetry": "E", "area_percent_of_strongest": 8, "kinetic_energy_and_motion": "O 98%; bends PO₄ groups"}, {"frequency_cm-1": 464, "symmetry": "A", "area_percent_of_strongest": 4, "kinetic_energy_and_motion": "O 98%; bends PO₄ groups"}, {"frequency_cm-1": 547, "symmetry": "E", "area_percent_of_strongest": 2, "kinetic_energy_and_motion": "O 77%, P 23%; bends PO₄ groups"}, {"frequency_cm-1": 548, "symmetry": "A", "area_percent_of_strongest": 2, "kinetic_energy_and_motion": "O 76%, P 23%; bends PO₄ groups"}, {"frequency_cm-1": 563, "symmetry": "E", "area_percent_of_strongest": 4, "kinetic_energy_and_motion": "O 76%, P 24%; bends PO₄ groups"}, {"frequency_cm-1": 566, "symmetry": "E", "area_percent_of_strongest": 4, "kinetic_energy_and_motion": "O 75%, P 25%; bends PO₄ groups"}, {"frequency_cm-1": 566, "symmetry": "A", "area_percent_of_strongest": 3, "kinetic_energy_and_motion": "O 75%, P 25%; bends PO₄ groups"}, {"frequency_cm-1": 573, "symmetry": "A", "area_percent_of_strongest": 4, "kinetic_energy_and_motion": "O 77%, P 21%; bends PO₄ groups"}, {"frequency_cm-1": 574, "symmetry": "E", "area_percent_of_strongest": 4, "kinetic_energy_and_motion": "O 77%, P 23%; bends PO₄ groups"}, {"frequency_cm-1": 581, "symmetry": "E", "area_percent_of_strongest": "<1", "kinetic_energy_and_motion": "O 76%, P 24%; bends PO₄ groups"}, {"frequency_cm-1": 584, "symmetry": "A", "area_percent_of_strongest": 4, "kinetic_energy_and_motion": "O 78%, P 22%; bends PO₄ groups"}, {"frequency_cm-1": 588, "symmetry": "A", "area_percent_of_strongest": 1, "kinetic_energy_and_motion": "O 79%, P 21%; bends PO₄ groups"}, {"frequency_cm-1": 591, "symmetry": "A", "area_percent_of_strongest": 1, "kinetic_energy_and_motion": "O 80%, P 19%; bends PO₄ groups"}, {"frequency_cm-1": 595, "symmetry": "E", "area_percent_of_strongest": 2, "kinetic_energy_and_motion": "O 79%, P 21%; bends PO₄ groups"}, {"frequency_cm-1": 938, "symmetry": "A", "area_percent_of_strongest": 75, "kinetic_energy_and_motion": "O 99%; stretches P–O symmetrically"}, {"frequency_cm-1": 940, "symmetry": "E", "area_percent_of_strongest": 1, "kinetic_energy_and_motion": "O 99%; stretches P–O symmetrically"}, {"frequency_cm-1": 946, "symmetry": "A", "area_percent_of_strongest": 100, "kinetic_energy_and_motion": "O 100%; stretches P–O symmetrically"}, {"frequency_cm-1": 947, "symmetry": "E", "area_percent_of_strongest": "<1", "kinetic_energy_and_motion": "O 100%; stretches P–O symmetrically"}, {"frequency_cm-1": 1005, "symmetry": "E", "area_percent_of_strongest": 3, "kinetic_energy_and_motion": "O 57%, P 43%; stretches P–O antisymmetrically"}, {"frequency_cm-1": 1010, "symmetry": "A", "area_percent_of_strongest": 1, "kinetic_energy_and_motion": "O 58%, P 42%; stretches P–O antisymmetrically"}, {"frequency_cm-1": 1021, "symmetry": "E", "area_percent_of_strongest": 4, "kinetic_energy_and_motion": "O 57%, P 43%; stretches P–O antisymmetrically"}, {"frequency_cm-1": 1024, "symmetry": "E", "area_percent_of_strongest": 3, "kinetic_energy_and_motion": "O 57%, P 43%; stretches P–O antisymmetrically"}, {"frequency_cm-1": 1025, "symmetry": "A", "area_percent_of_strongest": "<1", "kinetic_energy_and_motion": "O 57%, P 43%; stretches P–O antisymmetrically"}, {"frequency_cm-1": 1033, "symmetry": "E", "area_percent_of_strongest": 2, "kinetic_energy_and_motion": "O 57%, P 43%; stretches P–O antisymmetrically"}, {"frequency_cm-1": 1033, "symmetry": "A", "area_percent_of_strongest": 8, "kinetic_energy_and_motion": "O 56%, P 43%; stretches P–O antisymmetrically"}, {"frequency_cm-1": 1041, "symmetry": "E", "area_percent_of_strongest": 4, "kinetic_energy_and_motion": "O 57%, P 43%; stretches P–O antisymmetrically"}, {"frequency_cm-1": 1049, "symmetry": "A", "area_percent_of_strongest": 2, "kinetic_energy_and_motion": "O 56%, P 43%; stretches P–O antisymmetrically"}, {"frequency_cm-1": 1059, "symmetry": "A", "area_percent_of_strongest": 7, "kinetic_energy_and_motion": "O 57%, P 43%; stretches P–O antisymmetrically"}, {"frequency_cm-1": 1069, "symmetry": "E", "area_percent_of_strongest": "<1", "kinetic_energy_and_motion": "O 56%, P 44%; stretches P–O antisymmetrically"}, {"frequency_cm-1": 1108, "symmetry": "A", "area_percent_of_strongest": "<1", "kinetic_energy_and_motion": "O 56%, P 44%; stretches P–O antisymmetrically"}], "optical_modes_by_where_symmetry_allows_them": {"Raman and infrared": "40A + 40E"}, "mean_electronic_permittivity": 2.78}, "ground_state": {"method": "r²SCAN", "program": "dft", "energy_above_hull_meV_per_atom": 14, "magnetic_order": "none"}, "notes_on_the_results": {"notes": ["The line at 938 cm⁻¹ is 75% as strong as the strongest, so the calculation's error could make them change places.", "In the vibration at 946 cm⁻¹, with the largest move of an atom taken as 0.1 Å, the first-order changes of length include +0.01 to +0.11 Å for P–O (1.54 to 1.55 Å long) and −0.08 to 0.00 Å for Sr–O (2.35 to 2.74 Å long, and changing most at 2.47).", "For the three strongest lines, the sites with at least 15% of the kinetic energy are: O6 (27%), O9 (24%), O2 (24%) and O5 (23%) in the A line at 946 cm⁻¹; O3 (33%), O8 (24%), O4 (24%) and O7 (17%) in the A line at 938 cm⁻¹; O8 (26%) and Sr5 (19%) in the A line at 83 cm⁻¹. An element's sites are numbered in the structure's order.", "The lowest frequency is too near zero to tell whether the crystal would distort, since for such a vibration a real one under 24 cm⁻¹ can't be told from an imaginary one."]}, "run_times": {"this_property": ["r²SCAN DFPT Γ-point phonons, permittivity and Born charges with their ground state (41 atoms, 18 k-points, further k-points of its own for the field's response): 4.3 min on 16 vCPUs (Intel Xeon).", "r²SCAN DFPT Raman tensors and χ⁽²⁾ with their ground state (41 atoms, 12 k-points, further k-points of its own for the field's response): 11 min on 16 vCPUs (Intel Xeon).", "Together these used 4.0 vCPU-hours."]}}